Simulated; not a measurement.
{"formula": "Y2ScRhPd2Sn3", "space_group": "Amm2", "property": "relaxed structure and formation energy", "method": {"name": "r²SCAN", "program": "dft", "known_error": "On alloys and other crystals with few anions or none in our tests, it missed measured formation enthalpies by 0.05 eV per atom and volumes by 1.5% on average. Its competing phases and elements may have used any of our builds. Put on one zero, their energies agreed within 0.13 meV per atom in nine of ten, but about one magnetic run in fifty ended in another state."}, "notes": ["A learned potential took the relaxation's first steps, and DFT finished it. No distortion of lower symmetry was looked for, except any that an order of spins or orbitals brings, so the crystal may be unstable against one.", "The values with spin–orbit coupling rest on a further run, with no atom moved. All the others leave it out.", "The hull is built from a list of measured and predicted phases of these elements, in the same method. Most of those were relaxed by a learned potential and then loosely by DFT, which in a few left the potential's cell as it was.", "In our tests the cohesive energies of 22 transition metals missed by 0.4 eV per atom on average, and a compound carries its elements' errors in proportion.", "The states at the Fermi level are averaged over about 0.1 eV.", "A label such as Sn1 counts that element's sites, in the structure's order.", "Our list of phases has no other structure of this formula, so none was compared.", "r²SCAN puts grey tin, the reference for Sn, about 0.1 eV per atom too far below white tin, the metal (against the real difference in Mehl et al., arXiv:2010.07168). So a metal's formation energy can be about 0.1 eV too high for each Sn atom, as our fit to measured intermetallics also finds, with a wide scatter. That changes its energy above the hull only where elemental Sn is a competing phase."], "values": {"formation_energy_eV_per_atom": -0.957, "energy_above_hull_meV_per_atom": 12, "cohesive_energy_eV_per_atom": 4.92, "band_gap_eV": 0.0, "states_at_fermi_level_per_eV_per_atom": 0.38, "unenhanced_sommerfeld_coefficient_mJ_per_K2_per_mol_of_atoms": 0.88, "density_g_per_cm3": 7.98, "volume_Å3_per_atom": 20.69, "magnetic_order": "none", "formation_energy_with_spin_orbit_eV_per_atom": -0.956, "band_gap_with_spin_orbit_eV": 0.0, "states_at_fermi_level_with_spin_orbit_per_eV_per_atom": 0.37, "dimensions_of_bonding": 3, "is_polar": true, "nearest_neighbours_Å": {"Rh–Sn": 2.71, "Pd–Sn": 2.79, "Sc–Pd": 2.94, "Y–Pd": 3.0}, "neighbours": {"Y": "4 Pd at 3.00 Å, 1 Rh at 3.05 Å and 6 Sn (2 at 3.18, 2 at 3.26 and 2 at 3.28 Å)", "Sc": "4 Pd at 2.94 Å, 1 Rh at 2.96 Å and 6 Sn (2 at 3.17 and 4 at 3.20 Å)", "Rh": "6 Sn (4 at 2.71 and 2 at 2.78 Å), 1 Sc at 2.96 Å and 2 Y at 3.05 Å", "Pd": "3 Sn (2 at 2.79 and 1 at 2.93 Å), 2 Sc at 2.94 Å and 4 Y at 3.00 Å", "Sn1": "2 Rh at 2.78 Å, 2 Pd at 2.79 Å, 2 Sc at 3.17 Å and 4 Y at 3.26 Å", "Sn2": "2 Rh at 2.71 Å, 2 Pd at 2.79 and 2.93 Å, 4 Y (2 at 3.18 and 2 at 3.28 Å) and 2 Sc at 3.20 Å"}, "shortest_distances_of_other_pairs_Å": {"Sn–Sn": 3.4, "Y–Y": 3.73, "Sc–Sc": 3.73, "Rh–Rh": 3.73, "Pd–Pd": 3.73}, "lowest_mixture_of_other_formulas": [{"formula": "Y3RhPd2Sn3", "space_group": "P-62m", "share_of_atoms": 0.667, "formation_energy_eV_per_atom": -0.996, "structure_is_from": "OQMD"}, {"formula": "Sc3RhPd2Sn3", "space_group": "P-62m", "share_of_atoms": 0.333, "formation_energy_eV_per_atom": -0.917, "structure_is_from": "OQMD"}], "energy_above_that_mixture_meV_per_atom": 12}, "structure": {"cell": {"a": 3.727, "b": 13.151, "c": 7.597}, "sites": [["Y", "4d", 0, 0.1996, 0], ["Sc", "2a", 0, 0, 0.4054], ["Rh", "2a", 0, 0, 0.7955], ["Pd", "4e", 0.5, 0.1623, 0.3027], ["Sn", "2b", 0.5, 0, 0.0671], ["Sn", "4e", 0.5, 0.1294, 0.6653]], "relaxed_in": "r²SCAN", "before_relaxation": {"source": "a calculated one from the Open Quantum Materials Database", "space_group": "Amm2", "cell": {"a": 3.745, "b": 13.212, "c": 7.627}, "sites": [["Y", "4d", 0, 0.1999, 0], ["Sc", "2a", 0, 0, 0.4041], ["Rh", "2a", 0, 0, 0.7938], ["Pd", "4e", 0.5, 0.1615, 0.3024], ["Sn", "2b", 0.5, 0, 0.0648], ["Sn", "4e", 0.5, 0.1297, 0.6648]]}}, "notes_on_the_results": {"notes": ["The formation energy is relative to hcp Y (ferromagnetic in r²SCAN, unlike the real metal; the moments lower that metal by about 40 meV per Y atom), hcp Sc (ferromagnetic in r²SCAN, unlike the real metal; the moments lower that metal by about 40 meV per Sc atom), fcc Rh, fcc Pd (ferromagnetic in r²SCAN, unlike the real metal; the moments lower that metal by about 10 meV per Pd atom) and grey Sn.", "No lower state came from starting with parallel spins."]}, "run_times": {"relaxation_and_ground_state": ["The learned potential PET-MAD, first guess at the structure, which DFT may not use (9 atoms): 17 s on 4 vCPUs (AMD EPYC).", "r²SCAN single point, 5 runs (9 atoms): from 12 s (168 k-points, light settings) to 35 s (480 k-points) on 4 vCPUs (AMD EPYC), summing to 1.9 min.", "r²SCAN relaxation, 2 runs (9 atoms): 17 s (480 k-points, 4 steps) and 20 s (224 k-points, 8 steps) on 16 vCPUs (AMD EPYC).", "r²SCAN single point with band energies (9 atoms, 256 k-points, bands at 211 k-points): 19 s on 16 vCPUs (AMD EPYC).", "r²SCAN single point with density of states (9 atoms, 128 k-points, 1,024-point k-mesh for the density of states): 13 s on 16 vCPUs (AMD EPYC).", "r²SCAN+SOC single point with density of states (9 atoms, 128 k-points, 1,024-point k-mesh for the density of states): 42 s on 16 vCPUs (AMD EPYC).", "Together these used 38 vCPU-minutes."]}}